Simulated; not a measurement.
{"formula": "Dy2O2(SO4)", "space_group": "C2/c", "property": "quasiparticle band gap", "method": {"name": "G₀W₀ from r²SCAN, without phonons or spin–orbit coupling", "program": "our DFT code", "known_error": "In our tests on five crystals with 4f electrons in the core, to which it gave 4 to 7 eV, G₀W₀ from r²SCAN lay 0.4 to 2.2 eV above the measured gap, mostly an edge of absorption, which real 4f levels can lower."}, "notes": ["The 4f electrons of Dy are held in the core, so this is the gap between the other bands, and any 4f level inside it is missed. There is no harder PAW file with that core, so every run has the usual one for Dy.", "Excitons absorb light below this gap: by some tens of meV in a covalent semiconductor, by up to several tenths of an eV in an oxide, and by 1 to 4 eV where molecular ions or separate groups, such as NO₂⁻ or VO₄³⁻, hold them.", "Our DFT code gives the quasiparticle levels, and our own scripts extrapolate them in plane waves and k-points and interpolate them onto a denser mesh of k-points.", "Coordinates of k are in the reciprocal axes of the conventional cell.", "The remaining notes are on the crystal's structure and ground state.", "Dy is calculated as trivalent, with its 4f electrons held in the core, so their moment and levels are left out. Its PAW file is pslibrary's, regenerated with an added f projector that was set by agreement with VASP."], "structure": {"cell": {"a": 13.353, "b": 4.142, "c": 7.99, "beta": 107.94}, "sites": [["Dy", "8f", 0.1713, 0.0094, 0.0846], ["S", "4e", 0, 0.4449, 0.25], ["O", "8f", 0.0004, 0.2321, 0.4002], ["O", "8f", 0.0951, 0.3545, 0.7982], ["O", "8f", 0.2452, 0.481, 0.6229]], "relaxed_in": "r²SCAN", "starting_structure": "a calculated one from the Open Quantum Materials Database"}, "values": {"band_gap_eV": 8.19, "gap_type": "indirect, but nearly direct", "valence_top_at": "near k = (0.91, 0.23, −0.44)", "conduction_bottom_at": "Γ", "least_direct_gap_eV": 8.28, "least_direct_gap_at": "Γ", "numerical_error_eV": 0.1, "quasiparticle_weight_at_valence_top": 0.79, "quasiparticle_weight_at_conduction_bottom": 0.85, "gap_between_the_same_states_in_r²SCAN_eV": 6.03, "gap_between_the_same_states_with_bare_exchange_eV": 16.2}, "ground_state": {"method": "r²SCAN", "program": "our DFT code", "energy_above_hull_meV_per_atom": 0, "band_gap_eV": 6.02, "magnetic_order_without_4f_moments": "none"}, "notes_on_the_results": {"notes": ["On 30 k-points, with the screening and the empty bands cut off at 100 eV, G₀W₀'s gap is an unconverged 7.68 eV. Extrapolating the mesh, from 15 and 30 points, changes that by 0.00 eV. Extrapolating the basis, by runs with harder PAW files and cutoffs of up to 260 eV on a coarser mesh, and by a remainder that is fitted to higher cutoffs in small cells, changes it by +0.51 eV. The numerical error is about ±0.10 eV, mostly from the basis.", "Leaving out phonons usually makes so wide a gap wider than the real one, but G₀W₀ itself can fall short here, and the two errors then partly cancel: against measured gaps with the phonons' narrowing removed, G₀W₀ from r²SCAN was 0.3 eV too narrow in MgO and 0.9 in LiF."]}, "run_times": {"this_property": ["Our DFT code, G₀W₀@r²SCAN quasiparticle energies with their ground state, 4 runs (18 atoms): from 23 s (4 k-points, 541 bands, 100 eV screening cutoff) to 94 s (4 k-points, 1,076 bands, 165 eV screening cutoff) on 4 vCPUs, summing to 2.9 min.", "Our DFT code, G₀W₀@r²SCAN quasiparticle energies with their ground state, 2 runs (18 atoms): 40 s (30 k-points, 541 bands, 100 eV screening cutoff) and 52 s (4 k-points, 2,065 bands, 260 eV screening cutoff) on 16 vCPUs (Intel Xeon).", "Our DFT code, r²SCAN single point with band energies (18 atoms, 60 k-points, bands at 9 k-points): 18 s on 4 vCPUs (Intel Xeon).", "Together these used 37 vCPU-minutes."]}}